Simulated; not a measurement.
{"material": "amorphous SiO₂/largely crystalline HfO₂ with an oxide layer of 75% Na and 25% Ti", "family": "dipole layers between amorphous silica and largely crystalline hafnia", "design": {"dopant": "Ti", "codopant": "Na", "share": 75}, "added_cations_1e14_per_cm2": {"Na": 5.44, "Ti": 1.81}, "method": "Learned potentials made this structure. NEP89 quenched the two films, and PET-MAD relaxed them, and then, with every mass set to 25 u, melted the middle of the stack at 5000 K, held it at 3200 K for 4.5 ps, cooled it to 1400 K in 9 ps and then to 100 K, and relaxed it. r²SCAN at 500 eV (PAW, Γ point, dipole correction) then relaxed it for up to 12 steps, towards 0.12 eV/Å. Atoms tagged 0 stayed where the potentials put them, and those tagged 2 moved as one body. The undoped stacks' and crystalline oxides' values were calculated beforehand in the DFT code, with the same PAW files. A threshold shift is the vacuum step of a blank, which is the same stack with a layer of HfO₂, less this stack's.", "check_against_measurements": "This method missed its check: for six elements, differences between mean shifts were 0.32 V off, where 0.25 was allowed and predicting no change gives 0.44. That supports a large change's direction, and not its size. The other quantities are unchecked. No measured shift was compared for Na. Measured with Ti alone, in other stacks: about +0.25 V for 1 nm of its oxide (Maeng et al., Applied Physics Letters 96, 082905, 2010).", "limits": "There is no silicon channel, gate metal or fixed charge, and the layer was put at the interface by hand. The potentials have no explicit long-range electrostatics. PET-MAD's energies favour large dipoles more than r²SCAN's do, so it probably exaggerates differences between layers. The slab's free faces can set its gap. The melt's height is fixed by an assumed volume for each oxide, which the added thickness mostly repeats.", "note": "This is one small glass. Its step scatters from glass to glass by 0.6 to 1.2 V, depending on the layer, so only the mean of many is a prediction. A state's shares are as the DFT code divides it among the atoms, and another division would give other shares.", "zero_of_the_shifts": "The blank only adds HfO₂ to HfO₂, which should shift nothing, yet its vacuum step lies 0.26 ± 0.05 V from that of the stack with no layer, for an unknown cause. So the zero of these shifts is unsure by about that much, and those from the blank were mostly more negative than the measured ones.", "threshold_shift_of_all_cells_V": {"mean": -1.309, "standard_error": 0.075, "cells": 128, "mean_from_the_stack_with_no_layer": -1.045}, "r2SCAN": {"vacuum_step_hafnia_less_silica_eV": -0.405, "slab_gap_eV": 3.296, "highest_filled_state_shares": {"O": 0.95, "Si": 0.0, "Hf": 0.05, "Na": 0.0, "Ti": 0.0}, "lowest_empty_state_shares": {"O": 0.2, "Si": 0.0, "Hf": 0.05, "Na": 0.0, "Ti": 0.74}, "threshold_shift_V": -1.491, "largest_force_left_eV_per_angstrom": 0.075, "dopants": {"Na": {"effective_coordination_number": 4.35, "oxygen_bond_angstrom": 2.358, "share_of_its_oxygens_on_Si": 0.8, "share_of_its_oxygens_on_Hf": 0.55}, "Ti": {"effective_coordination_number": 4.71, "oxygen_bond_angstrom": 1.901, "share_of_its_oxygens_on_Si": 0.4, "share_of_its_oxygens_on_Hf": 0.6}}, "Si_O_Si_bridges": 40, "oxygens_on_one_Si": 16, "O_O_bonds": 0}, "structure_from_the_learned_potentials": {"cell_angstrom": [10.5, 10.5, 28.0], "elements": "O O O O Si Si O Si Si Si Si O O Si O O O O Si O O O Si O O O Si Si O Si Si Si Si O O O O Si O O O Si O Si O O O O Si O O O O O O Si Si O Si O O O O O Si O O O O Si O O Hf O O O O O O O O O O O O O O Hf O Hf O Hf O O Hf O O O O O Hf Hf O Hf O O O O O Hf O Hf Hf Hf O Hf O Hf O Hf O O O O O O Hf Hf Hf O Hf O O O Hf Hf Hf O O O O Hf Hf O Na Na Ti Na O O Ti Na Na Na O O O O O", "tags": "111001101011111101001001001001000101011101111011100000110100111010100101112111121122211222112212121121212222222112221212121211122212112121121112111111111111111", "positions_angstrom": [[3.212, 2.637, 11.901], [1.217, 3.547, 13.464], [2.257, 7.24, 12.881], [1.158, 9.436, 7.144], [10.282, 9.322, 7.951], [7.29, 4.676, 11.274], [5.625, 1.237, 12.538], [3.871, 9.848, 6.459], [1.661, 3.02, 11.976], [7.702, 5.45, 6.41], [3.696, 0.272, 9.36], [3.985, 6.745, 10.77], [1.25, 6.59, 10.429], [8.386, 3.953, 15.692], [7.886, 9.334, 14.49], [1.491, 4.27, 11.017], [6.388, 6.367, 6.211], [2.182, 0.586, 9.912], [8.786, 3.986, 8.803], [4.925, 8.612, 6.289], [10.222, 4.645, 9.152], [4.45, 1.598, 8.78], [5.206, 7.167, 6.972], [0.511, 1.978, 11.537], [5.641, 7.363, 8.537], [8.546, 9.056, 5.371], [6.363, 8.776, 14.176], [4.771, 2.083, 7.267], [7.656, 3.997, 5.676], [1.151, 5.124, 9.721], [1.164, 9.407, 5.533], [3.706, 4.853, 7.867], [9.131, 0.048, 5.774], [4.804, 4.925, 9.052], [3.899, 6.18, 6.931], [0.276, 1.139, 14.002], [9.299, 10.493, 7.403], [0.571, 2.612, 14.641], [8.711, 0.755, 12.308], [8.387, 5.152, 12.284], [9.624, 7.906, 7.49], [1.275, 9.872, 10.522], [5.998, 9.151, 12.596], [10.267, 0.853, 12.463], [4.665, 10.258, 10.566], [0.422, 7.996, 5.125], [3.57, 10.176, 13.106], [6.571, 6.016, 10.62], [5.242, 6.325, 9.775], [3.931, 3.467, 7.035], [6.352, 2.299, 7.135], [4.395, 0.877, 6.224], [0.125, 0.099, 5.067], [2.744, 9.601, 5.274], [9.611, 3.213, 14.985], [1.531, 7.593, 14.385], [9.46, 7.758, 5.855], [8.426, 5.563, 15.463], [7.792, 2.586, 6.481], [8.871, 6.288, 5.634], [6.097, 3.76, 11.908], [3.37, 3.876, 17.083], [7.935, 3.636, 10.116], [8.246, 1.367, 5.492], [4.884, 10.328, 12.202], [8.867, 2.793, 7.692], [2.093, 8.945, 15.168], [2.251, 5.004, 8.566], [7.91, 5.144, 8.016], [2.512, 7.273, 11.261], [3.472, 9.816, 8.047], [0.045, 9.458, 9.525], [6.153, 0.768, 18.053], [2.938, 9.102, 19.214], [1.48, 9.408, 22.93], [7.052, 3.168, 15.228], [3.051, 2.618, 19.208], [0.922, 7.146, 18.189], [5.607, 5.032, 16.676], [6.723, 5.909, 22.933], [7.866, 7.512, 17.264], [5.785, 6.036, 19.038], [1.795, 7.657, 21.113], [9.538, 9.412, 22.88], [9.534, 5.916, 22.888], [1.906, 6.32, 15.349], [0.842, 4.418, 17.872], [5.575, 0.66, 22.501], [4.325, 4.167, 20.92], [8.167, 5.913, 21.411], [5.613, 9.407, 18.466], [4.519, 7.851, 18.849], [4.325, 0.66, 20.915], [7.051, 4.162, 21.117], [7.189, 5.72, 17.67], [7.05, 0.661, 21.117], [7.967, 0.698, 17.359], [4.281, 5.92, 22.878], [8.753, 5.841, 19.14], [0.306, 9.666, 18.716], [5.579, 4.161, 22.505], [3.642, 0.071, 15.126], [7.049, 7.661, 21.119], [5.051, 3.172, 15.904], [1.798, 0.66, 21.113], [9.577, 0.661, 20.927], [9.537, 2.411, 22.882], [6.724, 9.411, 22.933], [1.796, 4.163, 21.107], [2.913, 9.409, 21.397], [4.282, 9.412, 22.87], [9.376, 0.608, 18.803], [1.792, 9.024, 17.517], [0.332, 0.659, 22.508], [9.576, 4.163, 20.928], [5.575, 7.66, 22.506], [3.97, 1.971, 14.494], [0.333, 4.16, 22.509], [1.484, 2.574, 15.905], [0.33, 7.658, 22.511], [2.472, 0.451, 17.001], [1.479, 5.906, 22.931], [8.345, 9.395, 19.337], [1.48, 2.413, 22.924], [8.401, 3.971, 17.33], [5.104, 1.093, 16.434], [4.504, 4.206, 18.839], [2.916, 5.911, 21.4], [8.165, 9.411, 21.409], [4.282, 2.412, 22.869], [9.74, 3.911, 18.871], [6.724, 2.411, 22.929], [5.774, 2.802, 18.242], [3.413, 7.579, 17.18], [8.167, 2.411, 21.407], [9.519, 7.907, 18.582], [2.914, 2.412, 21.395], [10.048, 8.508, 16.616], [8.464, 2.383, 19.387], [9.578, 7.658, 20.927], [4.726, 4.25, 14.165], [2.133, 5.819, 17.337], [8.77, 7.681, 15.341], [4.324, 7.659, 20.917], [7.158, 1.669, 10.971], [7.946, 1.087, 14.574], [4.71, 2.897, 12.905], [6.729, 5.201, 13.829], [0.353, 2.031, 18.44], [6.637, 7.233, 14.481], [2.024, 2.267, 17.668], [4.44, 6.553, 15.116], [10.42, 5.465, 12.939], [8.537, 8.982, 12.07], [10.41, 7.539, 14.082], [0.505, 9.98, 11.942], [3.174, 5.819, 19.165], [5.177, 9.319, 15.116], [2.416, 8.763, 10.689]]}, "structure_after_r2SCAN": {"cell_angstrom": [10.5, 10.5, 28.0], "elements": "O O O O Si Si O Si Si Si Si O O Si O O O O Si O O O Si O O O Si Si O Si Si Si Si O O O O Si O O O Si O Si O O O O Si O O O O O O Si Si O Si O O O O O Si O O O O Si O O Hf O O O O O O O O O O O O O O Hf O Hf O Hf O O Hf O O O O O Hf Hf O Hf O O O O O Hf O Hf Hf Hf O Hf O Hf O Hf O O O O O O Hf Hf Hf O Hf O O O Hf Hf Hf O O O O Hf Hf O Na Na Ti Na O O Ti Na Na Na O O O O O", "tags": "111001101011111101001001001001000101011101111011100000110100111010100101112111121122211222112212121121212222222112221212121211122212112121121112111111111111111", "positions_angstrom": [[3.309, 2.392, 11.865], [1.378, 3.346, 13.409], [2.441, 7.1, 12.907], [1.158, 9.436, 7.144], [10.282, 9.322, 7.951], [7.301, 4.614, 11.258], [5.759, 1.071, 12.447], [3.871, 9.848, 6.459], [1.759, 2.776, 11.916], [7.702, 5.45, 6.41], [3.763, 0.234, 9.366], [4.061, 6.632, 10.78], [1.291, 6.354, 10.62], [8.584, 3.631, 15.622], [7.998, 9.034, 14.466], [1.558, 3.922, 10.85], [6.388, 6.367, 6.211], [2.258, 0.469, 9.974], [8.786, 3.986, 8.803], [4.925, 8.612, 6.289], [10.219, 4.638, 9.157], [4.45, 1.598, 8.78], [5.206, 7.167, 6.972], [0.572, 1.732, 11.582], [5.641, 7.363, 8.537], [8.546, 9.056, 5.371], [6.493, 8.484, 14.074], [4.771, 2.083, 7.267], [7.656, 3.997, 5.676], [1.174, 4.99, 9.747], [1.164, 9.407, 5.533], [3.706, 4.853, 7.867], [9.131, 0.048, 5.774], [4.847, 4.903, 9.008], [3.899, 6.18, 6.931], [0.626, 0.87, 14.042], [9.299, 10.493, 7.403], [0.823, 2.387, 14.619], [8.898, 0.489, 12.539], [8.429, 5.025, 12.264], [9.624, 7.906, 7.49], [1.357, 9.721, 10.509], [6.16, 8.972, 12.511], [10.459, 0.581, 12.569], [4.753, 10.113, 10.498], [0.422, 7.996, 5.125], [3.733, 9.96, 13.039], [6.635, 5.962, 10.582], [5.298, 6.283, 9.757], [3.931, 3.467, 7.035], [6.352, 2.299, 7.135], [4.395, 0.877, 6.224], [0.125, 0.099, 5.067], [2.744, 9.601, 5.274], [9.819, 2.908, 14.912], [1.677, 7.316, 14.397], [9.46, 7.758, 5.855], [8.615, 5.238, 15.386], [7.792, 2.586, 6.481], [8.871, 6.288, 5.634], [6.121, 3.679, 11.878], [3.62, 3.579, 17.058], [7.942, 3.583, 10.095], [8.246, 1.367, 5.492], [5.037, 10.148, 12.126], [8.867, 2.793, 7.692], [2.257, 8.645, 15.198], [2.251, 5.004, 8.566], [7.91, 5.144, 8.016], [2.591, 7.128, 11.29], [3.472, 9.816, 8.047], [0.073, 9.432, 9.525], [6.378, 0.4, 17.952], [3.197, 8.741, 19.174], [1.721, 9.026, 22.885], [7.259, 2.833, 15.158], [3.27, 2.266, 19.163], [1.138, 6.829, 18.078], [5.872, 4.684, 16.621], [6.964, 5.528, 22.888], [8.008, 7.146, 17.206], [6.019, 5.651, 19.02], [2.036, 7.276, 21.068], [9.779, 9.031, 22.836], [9.775, 5.535, 22.843], [2.054, 6.013, 15.315], [1.117, 4.054, 17.938], [5.816, 0.278, 22.457], [4.566, 3.786, 20.875], [8.408, 5.532, 21.366], [5.828, 9.052, 18.398], [4.772, 7.471, 18.807], [4.566, 0.279, 20.87], [7.291, 3.78, 21.072], [7.42, 5.353, 17.644], [7.29, 0.28, 21.072], [8.206, 0.341, 17.278], [4.522, 5.538, 22.833], [8.99, 5.475, 19.088], [0.534, 9.31, 18.645], [5.82, 3.78, 22.46], [3.811, -0.222, 15.066], [7.29, 7.28, 21.075], [5.258, 2.838, 15.87], [2.039, 0.278, 21.068], [9.818, 0.28, 20.882], [9.778, 2.03, 22.837], [6.965, 9.03, 22.888], [2.036, 3.782, 21.063], [3.154, 9.028, 21.352], [4.523, 9.031, 22.825], [9.599, 0.239, 18.757], [2.061, 8.706, 17.517], [0.573, 0.278, 22.463], [9.817, 3.782, 20.883], [5.815, 7.279, 22.461], [4.132, 1.69, 14.462], [0.574, 3.779, 22.464], [1.72, 2.407, 15.89], [0.571, 7.277, 22.466], [2.689, 0.176, 16.956], [1.72, 5.525, 22.886], [8.57, 9.033, 19.279], [1.72, 2.032, 22.879], [8.656, 3.619, 17.254], [5.38, 0.713, 16.306], [4.74, 3.868, 18.811], [3.156, 5.53, 21.355], [8.406, 9.03, 21.364], [4.523, 2.031, 22.824], [9.956, 3.532, 18.829], [6.964, 2.03, 22.884], [5.959, 2.425, 18.157], [3.662, 7.197, 17.147], [8.408, 2.03, 21.363], [9.724, 7.554, 18.496], [3.155, 2.031, 21.35], [10.138, 8.187, 16.568], [8.667, 2.007, 19.333], [9.818, 7.277, 20.882], [4.864, 3.967, 14.19], [2.353, 5.47, 17.29], [8.886, 7.374, 15.284], [4.565, 7.278, 20.872], [7.542, 1.674, 11.292], [8.275, 0.695, 14.856], [4.807, 2.678, 12.876], [6.858, 4.871, 13.876], [0.55, 1.674, 18.381], [6.786, 6.934, 14.317], [2.227, 1.976, 17.648], [4.646, 6.302, 15.112], [10.441, 5.18, 12.999], [8.654, 8.765, 12.047], [10.563, 7.256, 14.067], [0.654, 9.729, 11.967], [3.397, 5.464, 19.128], [5.267, 8.935, 15.011], [2.444, 8.553, 10.57]]}, "run_times": ["melt and quench of 2 cells with the learned potential PET-MAD, 64 runs (159 atoms): 2,550 to 6,234 s each on 4 vCPUs (AMD EPYC, Intel Xeon).", "r²SCAN relaxation, 128 runs (159 atoms): 99 to 938 s each on 16 vCPUs (AMD EPYC, Intel Xeon).", "HSE06 single point, 4 runs (159 atoms): 542 to 815 s each on 16 vCPUs (AMD EPYC, Intel Xeon)."]}